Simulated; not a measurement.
{"formula": "Sr2In3Ge", "space_group": "Pmm2", "property": "relaxed structure and formation energy", "method": {"name": "r²SCAN", "program": "dft", "known_error": "On alloys and other crystals with few anions or none in our tests, it missed measured formation enthalpies by 0.05 eV per atom and volumes by 1.5% on average. Its competing phases and elements may have used any of our builds. Put on one zero, their energies agreed within 0.13 meV per atom in nine of ten, but about one magnetic run in fifty ended in another state."}, "notes": ["A learned potential took the relaxation's first steps, and DFT finished it. No distortion of lower symmetry was looked for, except any that an order of spins or orbitals brings, so the crystal may be unstable against one.", "The hull is built from a list of measured and predicted phases of these elements, in the same method. Most of those were relaxed by a learned potential and then loosely by DFT, which in a few left the potential's cell as it was.", "The states at the Fermi level are averaged over about 0.1 eV.", "A label such as Sr1 counts that element's sites, in the structure's order.", "The formation energy is relative to fcc Sr (ferromagnetic in r²SCAN, unlike the real metal; the moments lower that metal by about 8 meV per Sr atom), tetragonal In and diamond Ge.", "Our list of phases has no other structure of this formula, so none was compared."], "structure": {"cell": {"a": 4.824, "b": 4.72, "c": 8.067}, "sites": [["Sr", "1a", 0, 0, 0], ["Sr", "1b", 0, 0.5, 0.4805], ["In", "1c", 0.5, 0, 0.3202], ["In", "1c", 0.5, 0, 0.6618], ["In", "1d", 0.5, 0.5, 0.8313], ["Ge", "1d", 0.5, 0.5, 0.1585]], "relaxed_in": "r²SCAN", "before_relaxation": {"source": "a calculated one from the Alexandria database", "space_group": "Pmm2", "cell": {"a": 4.702, "b": 4.805, "c": 8.204}, "sites": [["Sr", "1a", 0, 0, 0], ["Sr", "1b", 0, 0.5, 0.4737], ["In", "1c", 0.5, 0, 0.3161], ["In", "1c", 0.5, 0, 0.6585], ["In", "1d", 0.5, 0.5, 0.8299], ["Ge", "1d", 0.5, 0.5, 0.1566]]}}, "values": {"formation_energy_eV_per_atom": -0.536, "energy_above_hull_meV_per_atom": 73, "cohesive_energy_eV_per_atom": 2.98, "band_gap_eV": 0.0, "states_at_fermi_level_per_eV_per_atom": 0.36, "unenhanced_sommerfeld_coefficient_mJ_per_K2_per_mol_of_atoms": 0.84, "density_g_per_cm3": 5.35, "volume_Å3_per_atom": 30.61, "magnetic_order": "none", "dimensions_of_bonding": 3, "is_polar": true, "nearest_neighbours_Å": {"In–Ge": 2.64, "In–In": 2.73, "Sr–In": 3.53, "Sr–Ge": 3.54}, "neighbours": {"Sr1": "8 In (2 at 3.53 and 6 at 3.64 Å) and 4 Ge at 3.61 Å", "Sr2": "2 Ge at 3.54 Å and 10 In (4 at 3.61, 4 at 3.68 and 2 at 3.72 Å)", "In1": "2 Ge at 2.70 Å, 1 In at 2.76 Å and 6 Sr (2 at 3.53 and 4 at 3.61 Å)", "In2": "3 In (2 at 2.73 and 1 at 2.76 Å) and 6 Sr (2 at 3.64 and 4 at 3.68 Å)", "In3": "1 Ge at 2.64 Å, 2 In at 2.73 Å and 6 Sr (4 at 3.64 and 2 at 3.72 Å)", "Ge": "3 In (1 at 2.64 and 2 at 2.70 Å) and 6 Sr (2 at 3.54 and 4 at 3.61 Å)"}, "lowest_mixture_of_other_formulas": [{"formula": "SrIn2", "space_group": "P6_3/mmc", "share_of_atoms": 0.75, "formation_energy_eV_per_atom": -0.621, "structure_is_from": "the Materials Project"}, {"formula": "SrGe2", "space_group": "P-3m1", "share_of_atoms": 0.25, "formation_energy_eV_per_atom": -0.572, "structure_is_from": "the Materials Project"}], "energy_above_that_mixture_meV_per_atom": 73}, "notes_on_the_results": {"notes": ["No lower state came from starting with parallel or opposed spins."]}, "run_times": {"relaxation_and_ground_state": ["The learned potential PET-MAD, first guess at the structure, which DFT may not use (6 atoms): 14 s on 4 vCPUs (Intel Xeon).", "r²SCAN single point, 11 runs: from 11 s (6 atoms, 192 k-points, light settings) to 38 s (12 atoms, 96 k-points, spin-polarised, light settings) on 4 vCPUs (Intel Xeon), summing to 4.6 min.", "r²SCAN single point (12 atoms, 96 k-points, spin-polarised, light settings): 7 s on 16 vCPUs (AMD EPYC).", "r²SCAN relaxation (6 atoms, 192 k-points, 5 steps): 42 s on 4 vCPUs (Intel Xeon).", "r²SCAN single point with band energies (6 atoms, 240 k-points, bands at 215 k-points): 10 s on 16 vCPUs (Intel Xeon).", "Together these used 27 vCPU-minutes."]}}